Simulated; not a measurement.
{"formula": "Sc6AgC3", "space_group": "P2_1/m", "property": "plasma frequency and Fermi velocity", "method": {"name": "r²SCAN", "program": "The DFT code and BoltzTraP2 26.3.1", "known_error": "In our tests on 28 metals, its plasma frequencies missed the measured ones by 13% in the median and were mostly too high, most of all in the magnets Fe and FeSn, at 1.7 and 2.6 times the measured."}, "notes": ["BoltzTraP2 interpolated the bands from 456 irreducible k-points. The sums over the Fermi surface are at 300 K, without spin–orbit coupling. The plasma frequency is Drude's, unscreened. All electrons are taken to have one mean free path λ, which isn't calculated. Correlations that make electrons heavier are left out."], "structure": {"cell": {"a": 9.995, "b": 3.348, "c": 10.675, "beta": 107.92}, "sites": [["Sc", "2e", 0.0449, 0.25, 0.3854], ["Sc", "2e", 0.2548, 0.25, 0.67], ["Sc", "2e", 0.4502, 0.25, 0.2384], ["Sc", "2e", 0.6331, 0.25, 0.0482], ["Sc", "2e", 0.671, 0.25, 0.5609], ["Sc", "2e", 0.8473, 0.25, 0.8538], ["Ag", "2e", 0.1266, 0.25, 0.8919], ["C", "2e", 0.2446, 0.25, 0.2915], ["C", "2e", 0.4559, 0.25, 0.8542], ["C", "2e", 0.8457, 0.25, 0.4649]], "relaxed_in": "r²SCAN", "starting_structure": "a calculated one from the Alexandria database"}, "values": {"plasma_frequency_eV": 1.6, "rms_fermi_velocity_1e5_m_per_s": 1.57, "resistivity_times_mean_free_path_1e-16_ohm_m2": 35.1, "lowest_plasma_frequency_eV": 0.87, "highest_plasma_frequency_eV": 2.24, "resistivity_times_mean_free_path_along_best_axis_1e-16_ohm_m2": 21.7, "resistivity_times_mean_free_path_along_worst_axis_1e-16_ohm_m2": 86.7}, "ground_state": {"method": "r²SCAN", "program": "dft", "energy_above_hull_meV_per_atom": 34, "magnetic_order": "none"}, "notes_on_the_results": {"notes": ["The plasma frequency is 2.24 eV along b, 1.38 at 3° from [10−1] and 0.87 at 7° from [101], with a root mean square of 1.60. On their own k-mesh, these sums have 0.67 states per eV and atom at the Fermi level.", "The resistivity times λ is 21.7 × 10⁻¹⁶ Ω m² along b, 36.1 at 7° from [10−1] and 86.7 at 11° from [101], with a harmonic mean of 35.1."]}, "run_times": {"this_property": ["r²SCAN single point with band energies, 5 runs (20 atoms, 140 k-points): from 12 s (bands at 65 k-points) to 44 s (bands at 320 k-points) on 16 vCPUs, summing to 2.5 min.", "BoltzTraP2, band interpolation and Boltzmann transport, 3 runs (20 atoms): from 3 s (11 bands, 65 irreducible k-points) to 4 s (12 bands, 175 irreducible k-points) on 4 vCPUs (Intel Xeon), summing to 10 s.", "Together these used 41 vCPU-minutes."]}}